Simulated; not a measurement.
{"series": "Knocking atoms off Si(111), with one Cl on each top Si atom, then modified (Cl replaced by F: 1 in the cell, or 0.9 per nm²), along the normal", "what_changes": "the kicked atoms", "about": "These values are gathered from the members' own records, and the series may have further members that aren't given here. A pair of members is compared in the methods that have both. The methods disagree on it if two put it in opposite orders, each by more than any stated margin, and it's otherwise too close to tell if one is within that margin. Signs are counted likewise. A percentage is null where the mean size is within the margin. Agreement between methods doesn't show that they're right.", "quantities": [{"quantity": "the least kick that takes it off, in eV", "methods_and_checks": ["Molecular dynamics in r²SCAN in VASP, on few k-points, with each threshold found to within 3%. Where surfaces are compared, each has one site, chosen for its few bonds to the host, and beside a foreign atom if any is. It needn't be the easiest site. A group's atoms all get the same velocity, and the threshold for a recoil of just one of them could be quite different. A sample was searched again in other functionals. Three thresholds in r²SCAN were checked against electron-beam damage. A threshold's largest part is the energy to free an atom, which was checked by 24 elements' cohesive energies, without zero-point or spin–orbit terms. In r²SCAN those are a mean of 0.36 eV (6%) off, and the differences between elements 0.51 eV (25%), of which 94% have the right sign. The three thresholds meet the marks that were set beforehand, but those differences miss theirs, of 20%, so a comparison between elemental solids is rough."], "members": [{"member": "F from atom 71, with 1 bond to Si", "r²SCAN": 6.61}, {"member": "SiF from atom 60, with 3 bonds to Si", "r²SCAN": 7.38}]}, {"quantity": "the frozen removal energy, in eV", "methods_and_checks": ["In VASP, on few k-points. The energy to take the kicked atoms far away with every atom frozen, theirs and the slab's, as single points on the r²SCAN structure. The slab and the free atoms are each neutral, and each the lowest that a few starting spins led to. The other methods start from r²SCAN's electronic states, and only rVV10 has long-range dispersion. Nothing relaxes, so it's more than a desorption energy. It can't be measured."], "members": [{"member": "F from atom 71, with 1 bond to Si", "r²SCAN": 5.73, "r²SCAN+rVV10": 5.79, "PBEsol": 6.09, "RPBE": 5.5, "HSE06": 5.6}, {"member": "SiF from atom 60, with 3 bonds to Si", "r²SCAN": 6.19, "r²SCAN+rVV10": 6.4, "PBEsol": 5.97, "RPBE": 5.24, "HSE06": 6.28}], "agreement": {"margin": 0.1, "all methods": {"on_each_member's_sign": {"agree": 2, "disagree": 0}, "on_each_pair's_order": {"agree": 0, "disagree": 1}}, "r²SCAN+rVV10 against r²SCAN": {"on_each_member's_sign": {"agree": 2, "disagree": 0}, "on_each_pair's_order": {"agree": 1, "disagree": 0}, "mean_difference": 0.135, "mean_absolute_difference_as_percent_of_the_mean_size": 2.3, "mean_absolute_difference_in_changes_between_members_as_percent_of_their_mean_size": 32.6}, "PBEsol against r²SCAN": {"on_each_member's_sign": {"agree": 2, "disagree": 0}, "on_each_pair's_order": {"agree": 0, "disagree": 1}, "mean_difference": 0.07, "mean_absolute_difference_as_percent_of_the_mean_size": 4.9, "mean_absolute_difference_in_changes_between_members_as_percent_of_their_mean_size": 126.1}, "RPBE against r²SCAN": {"on_each_member's_sign": {"agree": 2, "disagree": 0}, "on_each_pair's_order": {"agree": 0, "disagree": 1}, "mean_difference": -0.59, "mean_absolute_difference_as_percent_of_the_mean_size": 9.9, "mean_absolute_difference_in_changes_between_members_as_percent_of_their_mean_size": 156.5}, "HSE06 against r²SCAN": {"on_each_member's_sign": {"agree": 2, "disagree": 0}, "on_each_pair's_order": {"agree": 1, "disagree": 0}, "mean_difference": -0.02, "mean_absolute_difference_as_percent_of_the_mean_size": 1.8, "mean_absolute_difference_in_changes_between_members_as_percent_of_their_mean_size": 47.8}}}]}